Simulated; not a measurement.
{"material": "amorphous La₄₆Hf₃₇Zr₁₇ oxide", "nominal_atomic_percent": {"Hf": 13.36, "La": 16.61, "O": 63.9, "Zr": 6.14}, "how_its_cells_were_made": "The learned potential PET-MAD-S 1.6 cooled 6 melts of about 97 atoms (starting temperature 3900 to 4500 K) at 86 to 99 K/ps, with its pressure corrected to DFT's, to 45% of their starting temperature, and then to 300 K in a few ps. VASP, in r²SCAN+rVV10 without spin, then relaxed each glass's atoms and volume at 0 K. Springs kept the hot anions from pairing. So fast a quench leaves more disorder than a real glass has, and the composition may really crystallise or unmix.", "cell": "Number 5 of 6. One cell's values scatter about the glass's.", "atoms_in_the_cell": {"Hf": 13, "La": 16, "O": 62, "Zr": 6}, "structure": {"method": "A learned potential's quench, last relaxed in r²SCAN+rVV10 by our DFT code.", "cubic_cell_side_angstrom": 11.093, "positions_angstrom": {"Hf": [[4.87, 7.7, 3.68], [9.33, 1.75, 10.59], [3.11, 10.46, 9.56], [3.94, 9.04, 0.88], [8.04, 5.04, 9.04], [4.55, 4.36, 4.2], [7.17, 2.74, 2.36], [0.85, 0.1, 7.17], [2.7, 7.58, 6.23], [9.81, 4.18, 3.82], [8.56, 10.82, 8.67], [9.15, 7.76, 10.34], [5.09, 0.59, 3.37]], "La": [[2.27, 6.36, 9.54], [6.73, 6.07, 1.17], [9.42, 7.59, 2.93], [1.65, 1.75, 1.63], [10.65, 4.79, 0.35], [5.42, 1.94, 10.43], [1.74, 2.44, 4.98], [9.63, 0.56, 3.55], [7.16, 9.57, 5.35], [7.07, 10.22, 0.98], [10.47, 8.13, 6.56], [5.63, 7.85, 9.04], [7.54, 2.34, 6.47], [10.96, 4.58, 7.36], [1.72, 6.18, 3.12], [1.77, 9.78, 3.81]], "O": [[3.13, 2.81, 0.09], [3.87, 6.62, 7.65], [3.2, 7.92, 2.38], [3.67, 1.3, 8.98], [6.03, 7.46, 5.39], [1.38, 0.36, 9.14], [0.94, 2.38, 7.43], [9.11, 6.5, 0.77], [3.57, 6.25, 4.81], [9.72, 6.08, 9.11], [6.32, 5.56, 7.98], [5.59, 2.59, 7.68], [9.98, 10.94, 10.42], [4.5, 10.0, 8.06], [4.83, 5.75, 2.66], [3.05, 0.79, 3.35], [5.7, 8.27, 0.37], [9.39, 9.29, 4.64], [8.15, 7.72, 7.01], [3.71, 8.87, 4.98], [7.83, 9.15, 9.6], [0.38, 0.42, 5.18], [4.93, 9.77, 2.6], [0.05, 8.14, 10.26], [2.18, 10.21, 0.44], [2.96, 3.81, 2.96], [10.14, 10.24, 7.53], [2.77, 0.71, 6.41], [0.19, 2.38, 10.88], [0.26, 11.05, 2.16], [7.25, 0.03, 7.19], [4.63, 10.74, 10.9], [8.53, 4.42, 7.16], [1.11, 7.69, 4.87], [1.93, 5.42, 0.78], [10.7, 5.5, 2.61], [1.16, 6.58, 7.34], [5.87, 1.19, 1.58], [9.18, 9.06, 0.99], [7.35, 6.61, 10.05], [0.28, 4.3, 5.13], [4.46, 5.78, 10.71], [9.03, 5.93, 4.86], [7.43, 0.74, 10.21], [0.48, 8.38, 2.18], [5.86, 3.74, 1.02], [6.85, 7.78, 2.93], [5.6, 2.67, 3.71], [5.46, 0.44, 5.34], [3.38, 8.43, 10.02], [3.26, 4.01, 8.69], [3.54, 3.72, 5.82], [9.11, 1.73, 8.48], [8.16, 4.47, 2.45], [6.05, 4.59, 5.57], [8.49, 2.6, 4.29], [0.85, 4.39, 9.44], [7.27, 11.07, 3.44], [11.04, 2.68, 3.03], [8.64, 1.65, 1.45], [1.63, 9.34, 6.98], [8.53, 3.73, 10.43]], "Zr": [[4.57, 0.68, 7.12], [3.79, 4.55, 0.97], [0.12, 9.65, 0.59], [1.85, 2.56, 9.29], [4.6, 4.53, 7.38], [7.4, 6.11, 6.06]]}}, "density": {"method": "The volume that VASP's r²SCAN+rVV10 gave after the learned potential's quench.", "known_error": "It was 4% from the measured density (root mean square) in 45 oxide glasses and dense films.", "g_per_cm3": 7.4}, "thermal_conductivity": {"method": "Calculated by the harmonic theory of Allen and Feldman, in r²SCAN+rVV10 without spin, by our plane-wave PAW DFT code. That relaxed the cell's atoms again at its volume, to 0.003 eV/Å, and found its force constants by perturbation theory, at 500 eV and Γ. They were interpolated to 4×4×4 wavevectors, with the long-ranged forces of the Born charges. A mode's diffusivity sums its couplings to the others by the heat flux, and we gave that sum's delta function a Gaussian's standard deviation of 0.99 meV, which is four spacings of the lower half of the modes. The modes have Bose–Einstein statistics, and the structure is frozen at every temperature. Anharmonicity, the long free paths of sound waves, any electrons' heat and a film's interfaces are left out.", "known_error": "It usually reads low, and it failed its check on films. For about 55 bulk oxide glasses at room temperature, it gave a median 0.8 of the measured value, and 0.65 to 1.1 for eight in ten. About a quarter of those were measured as diffusivities, which we multiplied by our own heat capacities. For 19 oxide and nitride films the median was 0.8 too, but that range was 0.5 to 1.6, and it predicted the changes between one laboratory's films no better than assuming none. In–Zn and In–Ga–Zn oxides read 0.45 to 0.75, and no oxide of Hf or Zr could be checked. Other temperatures are nearly unchecked, and the cold values can be much lower still, as Si₃N₄'s was at 100 K.", "at_300_k_w_per_m_k": 0.812, "along_x_y_and_z_at_300_k_w_per_m_k": [0.808, 0.828, 0.801], "by_temperature_w_per_m_k": {"100 K": 0.426, "150 K": 0.58, "200 K": 0.688, "250 K": 0.762, "300 K": 0.812, "400 K": 0.873, "500 K": 0.905, "600 K": 0.924}}, "dielectric_response": {"method": "Perturbation theory in r²SCAN+rVV10 by our DFT code, on a shifted 2×2×2 mesh, with the ions' part from the harmonic modes at Γ. One soft mode can dominate that part in a cell.", "known_error": "These weren't themselves checked against measurements. In 356 oxide cells both constants were a median 2% above those of a method in VASP, whose static constant erred by about 25% against measured oxides. That one was 1.6 to 1.8 times too high for five of nine films with much La or Zr, and only 0.4 to 0.6 of the four highest measured constants, those of Nb₂O₅, SrTa₂O₆, LaLuO₃ and a bismuth borate.", "electronic_dielectric_constant": 4.44, "static_dielectric_constant": 24.7, "mean_born_charges_e": {"Hf": 4.95, "La": 4.22, "O": -2.62, "Zr": 5.08}}, "run_times": ["r²SCAN+rVV10 relaxation, perturbation theory with a field and Allen–Feldman sums in our DFT code (97 atoms): 812 s on 16 vCPUs (AMD EPYC)."]}